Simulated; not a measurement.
{"formula": "La2Pd3P", "space_group": "Fmmm", "property": "Bader charges", "method": {"name": "r²SCAN, with Bader's analysis of the density", "program": "our DFT code", "known_error": "In our tests on over 100 crystals, our DFT code's and VASP's mean charges of an element differed by 0.01 e in the median, and by about 0.3 e at most, in perchlorates, where our DFT code's match a calculation with all the electrons."}, "notes": ["A Bader charge is not an oxidation state: in a salt it's usually smaller, and in an alloy it also counts how the atoms share the space.", "Our own script averages the atoms' charges, and gives any maximum of the density on a bond between two like atoms of a non-metal or metalloid to those atoms.", "Electrons between the atoms, as in an electride, count as an atom's unless the density has a maximum there."], "structure": {"cell": {"a": 7.894, "b": 8.712, "c": 15.327}, "sites": [["La", "8f", 0.25, 0.25, 0.25], ["La", "8g", 0.2486, 0, 0], ["Pd", "8i", 0, 0, 0.1776], ["Pd", "16m", 0, 0.2365, 0.4126], ["P", "8i", 0, 0, 0.3338]], "relaxed_in": "r²SCAN", "starting_structure": "a calculated one from the Alexandria database"}, "values": {"mean_charges_e": {"La": 1.64, "Pd": -0.8, "P": -0.9}, "mean_basin_volumes_Å3": {"La": 21.3, "Pd": 22.6, "P": 21.2}}, "ground_state": {"method": "r²SCAN", "program": "our DFT code", "energy_above_hull_meV_per_atom": 83, "magnetic_order": "none"}, "run_times": {"this_property": ["Our DFT code, r²SCAN single point with Bader charges (12 atoms, 400 k-points): 26 s on 16 vCPUs (Intel Xeon)."]}}